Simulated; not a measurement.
{"formula": "Y6InSi2Se3", "space_group": "C2/m", "property": "orbital make-up of the electronic states", "method": {"name": "r²SCAN+rVV10, with Löwdin's projections of the states", "program": "our DFT code", "known_error": "In our tests on 61 crystals, our DFT code and VASP agreed within 0.05 eV on a centre and 1 point on a share nine times in ten, but another choice of orbitals often changes a share by 10 to 60% of itself, and typically moves a centre by 0.1 eV, or by 0.3 for an early metal's d and 0.7 for a metal's p."}, "notes": ["Our DFT code projects the states on free atoms' orbitals, made orthogonal by Löwdin's method, and our own script averages over energy, so counts and shares are approximate.", "A shell's centre is the mean energy of the middle 80% of its filled states, over all its element's atoms, and its marks are the means around their 10% and 90% points. Its count includes its share of the bonds, so a formally empty shell has one too.", "Energies are from the Fermi level, and states are counted down to −17 eV. A shell may have gaps between its marks, so its centre is a mean and needn't be a level. Weight in a distant band can pull a mark far out, and the centre too.", "Densities of states are of both spins, and are converged to about 5%, except beside narrow peaks and in dips. Those at the Fermi level are averaged over about 0.1 eV, so beside a steep edge they take in its tail.", "The rest of the states lies in shells that aren't named, such as most elements' outer s, or in no orbital, as between the atoms. Most metals' empty p shells aren't projected on, so their neighbours' counts and shares take in part of that weight.", "The d shell of Y is wide enough to take in part of the neighbours' states, so its weight in the filled states and at the Fermi level can be too high.", "These states are calculated without spin–orbit coupling, which would split In 5p and Se 4p."], "values": {"filled_shells": {"Y 4d": {"electrons_per_atom": 2.0, "centre_eV": -2.68, "lower_mark_eV": null, "upper_mark_eV": -0.5}, "In 5s": {"electrons_per_atom": 1.2, "centre_eV": -5.52, "lower_mark_eV": -6.5, "upper_mark_eV": -4.0}, "In 5p": {"electrons_per_atom": 2.3, "centre_eV": -1.34, "lower_mark_eV": -4.1, "upper_mark_eV": -0.3}, "Si 3p": {"electrons_per_atom": 3.2, "centre_eV": -1.69, "lower_mark_eV": -2.9, "upper_mark_eV": -0.7}, "Se 4p": {"electrons_per_atom": 4.6, "centre_eV": -4.38, "lower_mark_eV": -5.3, "upper_mark_eV": -3.3}}, "states_at_the_fermi_level_per_eV_per_atom": 0.34, "mean_states_per_eV_per_atom_in_ranges_from_the_fermi_level": {"−1.5 to 0 eV": 0.49, "−0.3 to 0 eV": 0.37, "0 to 0.3 eV": 0.33, "0 to 1.5 eV": 0.38}, "shares_at_the_fermi_level_percent": {"Y 4d": 64, "In 5p": 17, "Si 3p": 13, "Se 4p": 3, "the rest": 3}, "states_at_the_fermi_level_per_eV_per_atom_of_its_element": {"Y 4d": 0.43, "In 5s": 0.004, "In 5p": 0.68, "Si 3p": 0.27, "Se 4p": 0.04}}, "structure": {"cell": {"a": 18.293, "b": 4.094, "c": 8.408, "beta": 106.67}, "sites": [["Y", "4i", 0.171, 0, 0.0901], ["Y", "4i", 0.1718, 0, 0.5695], ["Y", "4i", 0.4997, 0, 0.7368], ["In", "2a", 0, 0, 0], ["Si", "4i", 0.3362, 0, 0.6748], ["Se", "2c", 0, 0, 0.5], ["Se", "4i", 0.3331, 0, 0.1727]], "relaxed_in": "r²SCAN+rVV10", "starting_structure": "a calculated one from the Alexandria database"}, "ground_state": {"method": "r²SCAN+rVV10", "program": "our DFT code", "energy_above_hull_meV_per_atom": 100, "magnetic_order": "none"}, "notes_on_the_results": {"notes": ["Part of Y 4d lies far down, among the s bands, which pull its lower mark down to −7.8 eV, so that isn't given as a value.", "Within 1.5 eV of the Fermi level the density of states, per eV and atom and averaged over about 0.1 eV, is highest (0.79) at the lower end of that range. Within 1.5 eV of the Fermi level it is lowest (0.29) at +0.40 eV."]}, "run_times": {"this_property": ["Our DFT code, r²SCAN+rVV10 single point with density of states (12 atoms, 405 k-points, 2,312-point k-mesh for the density of states): 68 s on 16 vCPUs (AMD EPYC)."]}}